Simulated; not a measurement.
{"formula": "PbSO4", "space_group": "Pnma", "property": "Seebeck coefficient against doping and temperature", "of": {"carriers": "holes"}, "method": {"name": "Boltzmann equation at a constant relaxation time, on HSE06's bands with spin–orbit coupling, as our own script fitted them to its levels and r²SCAN's", "program": "The DFT code and BoltzTraP2 26.3.1", "known_error": "In our only tests with gaps over 1 eV in r²SCAN, on three oxides and TiCoSb, whose gaps reach 2.2 eV, it fell short of all 14 measured coefficients, typically by a third. Our checks add no k-points between the lines that a note describes, so a value can occasionally be off by several times what they show, above all where many bands cross near an edge, as in a supercell."}, "notes": ["Each mass is that of one parabolic band with as many holes and the same conductivity or Seebeck coefficient.", "The values without an axis are for grains of all orientations side by side.", "While one sign of carrier conducts, the coefficient depends on how the relaxation time changes with energy, and not on its length. The second set of values has scattering in proportion to the density of states, which in doped crystals missed measurements by more, nearly always falling short, and sometimes had the wrong sign.", "Doping only moves the Fermi level in the static crystal's bands, which is crude at 10²¹ per cm³. Phonon drag and polarons are left out, and whether the crystal can be so doped or so heated isn't calculated.", "The remaining notes are on the crystal's structure and ground state.", "The gap in r²SCAN is typically 20 to 30% too narrow, by our tests.", "With spin–orbit coupling a gap in r²SCAN is usually too narrow, so it needn't be nearer the real one than the gap without."], "caution": "The crystal's structure or ground state is in some doubt; see the notes after the results.", "structure": {"cell": {"a": 14.189, "b": 5.238, "c": 4.716}, "sites": [["Pb", "4c", 0.1005, 0.25, 0.2044], ["S", "4c", 0.3651, 0.25, 0.1637], ["O", "4c", 0.27, 0.25, 0.2838], ["O", "4c", 0.3646, 0.25, 0.8505], ["O", "8d", 0.0817, 0.5188, 0.76]], "relaxed_in": "r²SCAN", "starting_structure": "a calculated one from the Materials Project"}, "values": {"net_doping_per_cm3": [1e+18, 1e+19, 1e+20, 1e+21], "seebeck_coefficient_microvolt_per_K": {"300 K": [584, 387, 204, 94], "600 K": [713, 515, 322, 156], "900 K": [777, 578, 382, 196]}, "seebeck_coefficient_with_scattering_by_density_of_states_microvolt_per_K": {"300 K": [517, 320, 135, -1], "600 K": [617, 419, 225, 62], "900 K": [686, 488, 292, 116]}, "seebeck_coefficient_by_axis_microvolt_per_K": {"a": {"300 K": [588, 391, 207, 100], "600 K": [716, 518, 325, 156], "900 K": [774, 575, 378, 190]}, "b": {"300 K": [582, 385, 199, 79], "600 K": [703, 505, 311, 149], "900 K": [772, 573, 377, 195]}, "c": {"300 K": [585, 388, 209, 115], "600 K": [730, 533, 340, 172], "900 K": [792, 593, 396, 208]}}, "conductivity_over_relaxation_time_1e18_per_ohm_m_s": {"300 K": [0.023, 0.23, 2.2, 17], "600 K": [0.017, 0.17, 1.7, 14], "900 K": [0.013, 0.13, 1.3, 12]}, "conductivity_over_relaxation_time_by_axis_1e18_per_ohm_m_s": {"a": {"300 K": [0.022, 0.22, 2.2, 17], "600 K": [0.017, 0.17, 1.7, 14], "900 K": [0.013, 0.13, 1.3, 12]}, "b": {"300 K": [0.035, 0.35, 3.4, 23], "600 K": [0.025, 0.25, 2.4, 19], "900 K": [0.018, 0.18, 1.8, 16]}, "c": {"300 K": [0.013, 0.13, 1.2, 10], "600 K": [0.01, 0.1, 1.0, 9.1], "900 K": [0.0085, 0.085, 0.84, 7.8]}}, "fermi_level_below_the_valence_band_top_eV": {"300 K": [-0.11, -0.05, 0.02, 0.13], "600 K": [-0.29, -0.17, -0.05, 0.1], "900 K": [-0.51, -0.33, -0.15, 0.05]}, "conductivity_mass_in_electron_masses": {"300 K": [1.2, 1.2, 1.3, 1.7], "600 K": [1.6, 1.6, 1.7, 2.0], "900 K": [2.1, 2.1, 2.1, 2.4]}, "seebeck_mass_in_electron_masses": {"300 K": [2.0, 2.0, 2.1, 3.3], "600 K": [2.7, 2.7, 2.8, 3.2], "900 K": [3.0, 3.0, 3.0, 3.1]}, "highest_power_factor_over_relaxation_time_1e10_W_per_m_K2_s": {"300 K": 15, "600 K": 34, "900 K": 45}, "doping_at_that_power_factor_per_cm3": {"300 K": 1e+21, "600 K": 1e+21, "900 K": 1e+21}, "seebeck_coefficient_at_that_power_factor_microvolt_per_K": {"300 K": 94, "600 K": 156, "900 K": 196}, "with_a_coefficient_of_at_least_100_microvolt_per_K": {"highest_power_factor_over_relaxation_time_1e10_W_per_m_K2_s": {"300 K": 14}, "doping_at_that_power_factor_per_cm3": {"300 K": 8e+20}, "seebeck_coefficient_at_that_power_factor_microvolt_per_K": {"300 K": 100}}, "gap_of_these_bands_eV": 5.2}, "ground_state": {"method": "r²SCAN", "program": "dft", "energy_above_hull_meV_per_atom": 33, "magnetic_order": "none"}, "notes_on_the_results": {"notes": ["The bands are r²SCAN's, corrected by a fit to HSE06's own levels at 36 k-points. Near the edges the fit misses a point that is left out of it by about 3 meV, on average.", "The bands have a gap of 5.20 eV, against a gap of 4.34 eV in r²SCAN with spin–orbit coupling.", "The sums count the calculated bands' states within 1.2 eV of the band edges, with BoltzTraP2's limit on the Fermi function's argument (fd._FD_XMAX) set to 60. For the second set, our script finds the mean squared velocity at each energy in bins of 0.005 meV, on up to eight randomly shifted k-meshes.", "BoltzTraP2 interpolated the bands from 656 k-points that symmetry leaves distinct, and misses further points near the edges by about 1 meV. The crystal's lattice planes lie up to 14.2 Å apart, so each k-point near a band edge was put on a line of 16 across the zone, at right angles to those planes. As a check, the sums were repeated with lines of half as many, and with a Fourier series that is smoother from one line to the next, each time with other random shifts. That changes the given tables of Seebeck coefficients and conductivities by 4% or less, with a coefficient's size taken as at least 86 μV/K and at most 500.", "The highest power factor is sought among the dopings of 10¹⁷ to 10²¹ per cm³ that give the coefficient the carriers' own sign, and leave the Fermi level within 0.5 eV of the gap. At 300, 600 and 900 K it is still rising at one of those limits. At 300 K its coefficient is under 100 μV/K in size, so the carriers' own conduction of heat would leave a poor thermoelectric.", "The remaining notes are on the crystal's structure and ground state.", "The crystal's relaxation moved far from the starting structure.", "The crystal lies 33 meV per atom above another structure of this formula, a measured one (COD 9015524) in space group Pnma too but with its atoms arranged differently."]}, "run_times": {"this_property": ["r²SCAN+SOC single point with band energies, 7 runs (24 atoms, 32 k-points): from 11 s (bands at 6 k-points) to 92 s (bands at 69 k-points) on 16 vCPUs, summing to 5.0 min.", "Gaussian-process model of a hybrid's correction to the bands, 3 runs: 2 s each on 4 vCPUs (AMD EPYC), summing to 6 s.", "HSE06+SOC single point with band energies, 3 runs (24 atoms, 12 k-points, light settings): from 83 s (bands at 9 k-points) to 2.8 min (bands at 12 k-points) on 32 vCPUs (Intel Xeon), summing to 7.0 min.", "r²SCAN+SOC single point with band energies, 7 runs (24 atoms, 32 k-points, bands at 73 k-points): 64 s to 4.7 min each on 16 vCPUs (Intel Xeon), summing to 18 min.", "BoltzTraP2, band interpolation and Boltzmann transport, 3 runs (24 atoms, 16 bands): from 37 s (367 irreducible k-points) to 46 s (656 irreducible k-points) on 4 vCPUs (AMD EPYC), summing to 2.0 min.", "Together these used 10 vCPU-hours."]}}